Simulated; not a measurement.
{"formula": "Y5In2Si2", "space_group": "Cmce", "property": "optical response and colour of a metal", "method": {"name": "r²SCAN", "program": "dft", "known_error": "In our tests on 21 metals, its reflectance near 633 nm missed the measured one by 4 percentage points in the median, but by 19 to 28 in copper, TiN and AuAl₂, and in an earlier test by 38 in VN."}, "notes": ["The spectrum is that of independent particles, without local fields or spin–orbit coupling. The free electrons' damping isn't calculated, but taken as 0.1 eV. The transitions between bands are smeared by 0.1 eV, and their lifetimes, which would smooth peaks and dips, are left out.", "A reflectance is a flat surface's at normal incidence, and the colour is that of its mirror reflection in daylight. They and ε are means over polarisations. The film is free-standing and has that mean ε, and the sunlight is AM1.5G. The sphere is far smaller than the wavelength, and a value for a range is a mean over photon energy.", "The lowest plasmon is taken as the first energy at which ε₁ rises through zero with an ε₂ under 2, or under 5 if that zero is sharp. The strongest peak of energy loss can lie far higher. Over 8 eV ε₁ often grazes zero, so the plasmon can be many eV wide, and another zero could have counted. Its energy hasn't been tested against measurement."], "values": {"unscreened_plasma_energy_of_free_electrons_eV": 2.34, "least_unscreened_plasma_energy_over_polarisations_eV": 1.53, "polarisation_of_plasmon_and_onset": "along b", "lowest_plasmon_eV": 13.47, "interband_onset_eV": null, "reflectance_percent": {"450 nm": 43, "550 nm": 47, "633 nm": 50, "650 nm": 50}, "permittivity_at_633_nm": {"ε1": 0.08, "ε2": 15}, "interband_ε2": {"0.5 eV": 65, "0.75 eV": 34, "1 eV": 24, "1.25 eV": 20, "1.5 eV": 17, "2 eV": 14, "3 eV": 11, "5 eV": 7.5}, "colour_CIELAB": {"L*": 74, "a*": 0, "b*": 5, "C*": 5}, "sunlight_absorbed_by_an_opaque_piece_percent": 48, "daylight_through_a_10_nm_film_percent": 33, "width_of_hyperbolic_range_eV": 0.0, "absorption_of_a_small_sphere_in_water_um2_per_um3": {"400 to 700 nm": 20, "700 to 1350 nm": 6.9}, "mean_interband_ε2_from_800_to_2500_nm": 28}, "structure": {"cell": {"a": 15.7, "b": 7.715, "c": 7.675}, "sites": [["Y", "4a", 0, 0, 0], ["Y", "16g", 0.1257, 0.1822, 0.3218], ["In", "8d", 0.2192, 0, 0], ["Si", "8f", 0, 0.1189, 0.6218]], "relaxed_in": "r²SCAN", "starting_structure": "a calculated one from the Alexandria database"}, "ground_state": {"method": "r²SCAN", "program": "dft", "energy_above_hull_meV_per_atom": 58, "magnetic_order": "none"}, "notes_on_the_results": {"notes": ["The free electrons' plasma energy is 2.34 eV (1.5 along a, 2.8 along b and 2.5 along c). The plasmon is given for light polarised along b, where the crystal conducts best. That polarisation's ε₁ first rises through zero at 2.91 eV, but with an ε₂ of 8.8 that is too damped to count as a plasmon. The lowest zero that is sharp, or has little loss, is the plasmon at 13.47 eV.", "For light polarised along b, the ε₂ of the transitions between bands is already over 1 at 0.3 eV, the lowest energy that is looked at, so no onset is given. A clear window, in which it stays under 1 just above the plasmon, is looked for only where the plasmon lies under 5 eV.", "At 633 nm, by axis, ε is 5.0 + 15i along a, −1.1 + 16i along b and −3.6 + 14i along c. Depending on the polarisation, it reflects 44% along a, 51% along b and 54% along c, a contrast of 9 points by the unrounded values.", "The absorption of a small sphere of it in water has no strong, clear peak between 0.5 and 5 eV, but rises to 58 μm² per μm³ by 5 eV. The sphere's plasmon needs ε₁ near −3.5 and a small ε₂.", "From 0.96 eV to 2.91 eV, ε₁ is negative for one polarisation and positive for another, and that is the widest of several such stretches. But to count as hyperbolic it has to be larger in size than ε₂ in both, and no such range is 0.05 eV wide. Within that stretch it comes nearest at 1.12 eV, where ε is 5.9 + 16i along a, −4.5 + 25i along b and −8.8 + 24i along c."]}, "run_times": {"this_property": ["r²SCAN single point with independent-particle optics (18 atoms, 128 k-points, 64-point k-mesh for the optics, 270 bands, k·p interpolation between the k-points): 58 s on 16 vCPUs (AMD EPYC)."]}}